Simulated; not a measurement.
{"formula": "SrZr6O2F22", "space_group": "P6_3mc", "property": "point defect", "of": {"defect": "Nb on Zr's site", "site": ["Zr", "6c", 0.1731, 0.8269, 0.3751]}, "method": {"name": "r²SCAN supercell at one k-point, searched from several starting structures in PBEsol, relaxed in VASP, given its energies by single points in our DFT code, corrected for its size, and set against HSE06's band edges", "program": "VASP 6.6.1 for the supercells' structures, with our DFT code for their energies, our DFT code for the band edges and the permittivity, our DFT code for the search for higher spins, and pydefect 0.10.1 for the correction", "known_error": "Twenty donors' levels were 0.15 eV from measured ones on average, but the seven deeper than 0.1 eV were 0.4 off and the worst 1.4; formation energies were 0.5 eV off for Schottky and Frenkel pairs, nearly all in halides, and a like calculation of neutral oxygen vacancies was 0.8 eV off. All those tests but the oxygen vacancies' had VASP's energies for the supercells, and not our DFT code's. For those energies the cells weren't relaxed again in our DFT code, which would usually change the energies only slightly. A capture's relaxation and emission peak are more sensitive to that."}, "notes": ["Charges from +1 to −1 were calculated, in a supercell of 186 atoms whose images lie 13.0 Å apart. There, at one mean-value k-point, away from Γ, VASP relaxed eleven defect structures with PBEsol, and then, with r²SCAN, the best at each charge that the defect held. A relaxation stops, often at its first step in the second functional, once it is predicted to gain under 4 meV more in the first or 8 meV in the second, and that gain is counted. One that runs out of steps may have up to 50 meV left. The size correction (after Kumagai and Oba) uses a static permittivity of 11 to 32 by axis. Of two sites it is on the one that is lowest at a charge of +1, by 0.17 eV in PBEsol. Its other charges were started only there, and on another site its levels may differ.", "Where Nb has a partly filled d or f shell, its levels are less sure, since r²SCAN misplaces such a shell.", "The remaining notes are on the crystal's structure and ground state.", "The gap of a halide in r²SCAN is typically 25 to 35% too narrow, by our tests."], "caution": "Some of these results are doubtful; see the notes after them.", "structure": {"cell": {"a": 7.51, "c": 15.03}, "sites": [["Sr", "2b", "1/3", "2/3", 0.0069], ["Zr", "6c", 0.1731, 0.8269, 0.3751], ["Zr", "6c", 0.1791, 0.8209, 0.652], ["O", "2b", "1/3", "2/3", 0.3535], ["O", "2b", "1/3", "2/3", 0.6772], ["F", "2a", 0, 0, 0.3074], ["F", "6c", 0.1135, 0.8865, 0.118], ["F", "6c", 0.1244, 0.8756, 0.9275], ["F", "6c", 0.1971, 0.8029, 0.5148], ["F", "6c", 0.4918, 0.5082, 0.1143], ["F", "6c", 0.493, 0.507, 0.9114], ["F", "12d", 0.0019, 0.331, 0.7635]], "relaxed_in": "r²SCAN", "starting_structure": "a guess, made by putting other elements into another crystal's structure, and relaxing or resizing it with learned potentials"}, "values": {"host_band_gap_eV": 6.78, "stable_charges": [1, 0, -1], "transition_levels": [{"charges": "+1/0", "above_valence_band_eV": 4.53, "below_conduction_band_eV": 2.24}, {"charges": "0/-1", "above_valence_band_eV": 5.97, "below_conduction_band_eV": 0.8}], "formation_energy_with_fermi_level_at_valence_band_top_eV": {"+1": -3.64, "0": 0.89, "-1": 6.86}, "formation_energy_with_fermi_level_in_mid_gap_eV": -0.26, "growth_for_these_energies": {"favours_the_defect": "most", "chemical_potentials_from_elements_at_0_K_eV": {"Nb": -0.73, "Zr": -3.95}, "in_equilibrium_with": ["solid ZrF₄ from the Materials Project", "solid SrZrF₆ from the Materials Project", "solid Nb₂O₃ (structure by analogy)", "solid Nb₂O₃F₃ (structure by analogy)"]}, "unpaired_electrons": {"+1": 0, "0": 1, "-1": 2}, "capture_of_a_carrier": {"charge_before": 0, "captures": "hole", "zero_phonon_line_eV": 4.53, "relaxation_energy_eV": null, "mean_phonon_energy_meV": null, "huang_rhys_factor": null, "classical_barrier_to_nonradiative_capture_eV": null, "emission_peak_if_radiative_eV": null, "emission_width_at_300_K_eV": null}}, "ground_state": {"method": "r²SCAN", "program": "our DFT code", "energy_above_hull_meV_per_atom": 0, "magnetic_order": "none"}, "notes_on_the_results": {"notes": ["The perfect crystal gains by a distortion that a defect or a carrier set off in another calculation, so it is probably unstable at 0 K, and these numbers are for the undistorted form.", "Aligned by the mean electrostatic potential, HSE06's valence-band top lies 0.80 eV below r²SCAN's, and its conduction-band bottom 0.49 eV above r²SCAN's, whose gap is 5.48 eV with the supercell's settings. Unless it is said below, a deep level stays put while those edges move, so its depth changes by that edge's shift.", "The formation energies and levels are from single points in our DFT code with r²SCAN, at the same k-point, on the structures that VASP relaxed: the perfect cell's and the defect's at charges of +1, 0 and −1. The elements' energies are our DFT code's too, as the chemical potentials are. The structures, the spins, the orbitals that decide which states count and the relaxation that follows a capture are VASP's. So are r²SCAN's own gap and band edges above, and the energy by which the perfect crystal traps a carrier, which therefore compares only roughly with the energies here.", "At a charge of +1, it has 1 O at 1.89 Å and 7 F at 2.02 to 2.16 Å, where Zr had 8 F at 2.09 to 2.47 Å and 1 O at 2.11 Å (of which 1 F is now 2.81 Å away). At a charge of 0, with one unpaired electron and 92% of the atoms' spin on one Nb, it has 1 O at 2.06 Å and 7 F at 2.08 to 2.14 Å, where Zr had 8 F at 2.09 to 2.47 Å and 1 O at 2.11 Å (of which 1 F is now 2.94 Å away). At a charge of −1, with two unpaired electrons and 90% of the atoms' spin on one Nb, it has 1 O at 2.09 Å and 7 F at 2.10 to 2.31 Å, where Zr had 8 F at 2.09 to 2.47 Å and 1 O at 2.11 Å (of which 1 F is now 3.05 Å away).", "Where a closed shell's last filled and first empty orbitals lay close in energy and were at least partly localised, our DFT code relaxed it in r²SCAN both without spin and as a triplet. For the charge of −1, where they lay 0.20 eV apart, the triplet was then relaxed in VASP too, and there it lies 0.50 eV lower than the closed shell, and so takes its place. No state with opposed spins and no net moment was sought.", "At a charge of 0 the defect can capture a hole from the valence-band top, which frees 4.53 eV. The energy that the atoms then give to phonons is too sensitive to the small forces that were left on the initial structure, so it isn't given, and nor is what follows from it. Any error in HSE06's gap passes into these energies. Transitions within Nb's own d or f shells weren't calculated. The hole is taken from its band's edge, though by this method it first traps itself in this crystal, by 1.86 eV, which would lower the zero-phonon line by as much.", "F₂ and O₂ are taken as no richer than at 1000 K and 1 bar, and all else is at 0 K. With the Fermi level less than 3.64 eV above the valence-band top its energy is below zero, so it would form until it had pushed the Fermi level back.", "By this method, the last electron at a charge of −1 is bound hardly more deeply, if at all, than one that traps itself in the perfect crystal, which gains 1.08 eV with its self-interaction avoided. So it may belong or pass to the host, and that charge may not be stable. Each charge's spin was chosen at a k-point that splits degenerate levels, and in PBEsol unless another came close there or a triplet was run as above, so a higher one may be the true one. Only the nearest neighbours are listed, so longer bonds may be left out. HSE06 often makes so wide a gap too narrow, by a few tenths of an eV or, in the widest, by over 2 eV, so levels may lie further from one edge or both than is given, and one just inside the true gap may be missed. The edges' error also passes into the formation energies of charged states, and of those with a shallow or localised carrier."]}, "run_times": {"this_property": ["Our DFT code, r²SCAN single point (62 atoms, 18 k-points): 38 s on 4 vCPUs (AMD EPYC).", "Our DFT code, HSE06 single point with band energies (62 atoms, 18 k-points, bands at 1 k-point): 3.6 min on 32 vCPUs (AMD EPYC).", "Our DFT code, r²SCAN single point with band energies (62 atoms, 32 k-points, bands at 4 k-points): 21 s on 16 vCPUs (AMD EPYC).", "Our DFT code, r²SCAN DFPT Γ-point phonons, permittivity and Born charges with their ground state (62 atoms, 18 k-points, further k-points of its own for the field's response): 4.3 min on 16 vCPUs (AMD EPYC).", "pydefect, finite-size charge corrections, 15 runs: 2 to 5 s each on 4 vCPUs, summing to 45 s.", "Our DFT code, r²SCAN relaxation of a supercell's atoms, to compare its spins (186 atoms, 1 k-point, 3 steps): 18 min on 4 vCPUs (Intel Xeon).", "Our DFT code, r²SCAN relaxation of a supercell's atoms, to compare its spins (186 atoms, 1 k-point, spin-polarised, 5 steps): 18 min on 16 vCPUs (Intel Xeon).", "Our DFT code, r²SCAN single point, 4 runs (186 atoms, 1 k-point): from 2.2 min (charged cell) to 5.1 min on 4 vCPUs (Intel Xeon), summing to 16 min.", "Its runs, timed or not, include those on the perfect crystal, and any on an element, but not those behind its hull of competing phases."]}}